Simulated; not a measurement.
{"formula": "SrCa3Hf4O12", "space_group": "Pm", "property": "electronic permittivity and Born charges", "method": {"name": "HSE06 perturbation theory, with the ions held, on the structure from r²SCAN", "program": "dft", "known_error": "In our tests of HSE06 on 19 crystals without moments, the electronic permittivity was typically 2% from the measured one, and at worst 35% too low."}, "notes": ["Those differ slightly, which adds to the error of any difference between the runs, and can by itself fail a check.", "The indices and the reflectance, at normal incidence, hold well below the gap and above the vibrations, and the polarisability is by Clausius and Mossotti's relation. A single permittivity is a mean over directions, and the single index and the reflectance follow from the mean electronic permittivity. The principal indices are listed lowest first, and the birefringence is their spread.", "Tensors have x along a and y in the plane of a and b, and a Born tensor is that of the atom at its site's listed position, with a row for each direction of the field. An element's sites are numbered in the structure's order.", "The structure's stability wasn't tested in HSE06.", "The values leave out spin–orbit coupling.", "The remaining notes are on the crystal's structure and ground state.", "The gap in r²SCAN is typically 20 to 30% too narrow, by our tests."], "caution": "Some of these results are doubtful; see the notes after them.", "structure": {"cell": {"a": 5.61, "b": 8.022, "c": 5.752, "beta": 89.91}, "sites": [["Sr", "1a", -0.0015, 0, -0.0039], ["Ca", "1a", 0.4754, 0, 0.5063], ["Ca", "1b", 0.4986, 0.5, 0.415], ["Ca", "1b", 0.9782, 0.5, 0.9064], ["Hf", "2c", 0.4884, 0.2531, 0.9591], ["Hf", "2c", 0.9896, 0.2522, 0.4565], ["O", "1a", 0.5664, 0, 0.9201], ["O", "1a", 0.8894, 0, 0.4405], ["O", "1b", 0.0891, 0.5, 0.4894], ["O", "1b", 0.3858, 0.5, 1.0015], ["O", "2c", 0.1965, 0.2093, 0.7491], ["O", "2c", 0.2914, 0.1982, 0.2582], ["O", "2c", 0.6947, 0.3063, 0.6648], ["O", "2c", 0.7904, 0.3024, 0.1591]], "relaxed_in": "r²SCAN", "starting_structure": "a calculated one from the Materials Project"}, "values": {"electronic_permittivity": 3.86, "refractive_index": 1.97, "principal_refractive_indices": [1.959, 1.966, 1.972], "birefringence": 0.013, "reflectance_below_the_gap": 0.106, "electronic_polarisability_Å3_per_formula_unit": 30.2, "electronic_permittivity_tensor": [[3.88, 0, 0.01], [0, 3.84, 0], [0.01, 0, 3.88]], "born_charges_e": [{"site": "Sr", "mean": 2.45, "tensor": [[2.51, 0, -0.11], [0, 2.41, 0], [-0.13, 0, 2.43]]}, {"site": "Ca1", "mean": 2.42, "tensor": [[2.46, 0, 0.14], [0, 2.36, 0], [0.16, 0, 2.43]]}, {"site": "Ca2", "mean": 2.43, "tensor": [[2.5, 0, 0.13], [0, 2.38, 0], [0.16, 0, 2.42]]}, {"site": "Ca3", "mean": 2.41, "tensor": [[2.43, 0, -0.09], [0, 2.39, 0], [-0.13, 0, 2.39]]}, {"site": "Hf1", "mean": 5.45, "tensor": [[5.44, 0.48, -0.29], [-0.27, 5.43, 0.24], [0.23, 0.06, 5.47]]}, {"site": "Hf2", "mean": 5.44, "tensor": [[5.42, -0.46, 0.35], [0.35, 5.4, 0.16], [-0.17, 0.11, 5.51]]}, {"site": "O1", "mean": -2.64, "tensor": [[-2.01, 0, -0.02], [0, -4.15, 0], [-0.1, 0, -1.76]]}, {"site": "O2", "mean": -2.61, "tensor": [[-2.0, 0, 0.05], [0, -4.05, 0], [0.11, 0, -1.78]]}, {"site": "O3", "mean": -2.62, "tensor": [[-1.99, 0, 0.02], [0, -4.14, 0], [0.11, 0, -1.74]]}, {"site": "O4", "mean": -2.61, "tensor": [[-1.97, 0, -0.03], [0, -4.11, 0], [-0.12, 0, -1.76]]}, {"site": "O5", "mean": -2.65, "tensor": [[-2.99, -0.03, -1.18], [-0.02, -1.87, 0.12], [-1.2, 0.09, -3.1]]}, {"site": "O6", "mean": -2.61, "tensor": [[-2.92, 0.01, 1.08], [0.02, -1.85, 0.09], [1.14, 0.11, -3.07]]}, {"site": "O7", "mean": -2.62, "tensor": [[-2.96, 0.03, 1.12], [0.01, -1.84, 0.1], [1.13, 0.1, -3.05]]}, {"site": "O8", "mean": -2.62, "tensor": [[-2.95, 0.01, -1.12], [-0.01, -1.83, 0.09], [-1.16, 0.09, -3.07]]}]}, "ground_state": {"method": "r²SCAN", "program": "dft", "energy_above_hull_meV_per_atom": 8, "magnetic_order": "none"}, "notes_on_the_results": {"notes": ["The field's k-mesh was a little too coarse. So HSE06's response is corrected by two thirds of the change that r²SCAN shows from that mesh to a converged one, since HSE06's electronic permittivity changed by about that share in our tests. Uncorrected, the mean electronic permittivity is 3.84."]}, "run_times": {"this_property": ["HSE06 single point (20 atoms, 12 k-points): 13 s on 16 vCPUs (AMD EPYC).", "HSE06 DFPT permittivity and Born charges with their ground state (20 atoms, 12 k-points): 4.8 min on 16 vCPUs (AMD EPYC 9R45).", "r²SCAN DFPT permittivity and Born charges with their ground state (20 atoms, 12 k-points): 1.7 min on 16 vCPUs (Intel Xeon).", "r²SCAN DFPT permittivity and Born charges with their ground state (20 atoms, 36 k-points, further k-points of its own for the field's response): 36 s on 16 vCPUs (Intel Xeon).", "Together these used 1.9 vCPU-hours."]}}